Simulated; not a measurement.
{"material": "Co(0001) on Ga-ended Ti₂GaC(0001) (211 MAX structure)", "family": "metal films on ceramics with which they would react", "design": {"metal": "Co(0001)", "substrate": "Ti2GaC(0001):Ga"}, "interface": "Co(0001) on Ga-ended Ti₂GaC(0001) (211 MAX structure)", "metal_structure": "hcp", "model": "A clean film on a clean face, at 0 K. It is strained to a common cell with at least six of its atoms to a layer, and never to a smaller one or a multiple of that, even where the two lattices match, so it usually meets the face at many different sites. The work of adhesion is the work to part them, or twice the metal's surface energy if that is less. The contact angle follows from it by the Young–Dupré equation.", "method": "r²SCAN+rVV10 with PAW at 450 eV, in the DFT code. The learned potential PET-MAD searched for the face's reconstruction and the film's placing, and DFT relaxed the lowest that it found, with the ceramic's lower half held and the film's outer layers rigid. There is no dipole correction. Each material's crystal and surface energy, and an insulator's band edges, were calculated once beforehand, and aren't among this design's timed runs.", "check_against_measurements": {"summary": "This method failed its check. On 45 pairs that would react, changes in the work of adhesion were 1.3 J/m² from those of liquid drops, mostly read at second hand, where 0.45 was allowed and predicting none gives 0.94. Under half of the large changes had the right sign. The drops' works were divided by 0.78, for temperature. A real drop lies on the products of its reaction, while this film lies on the unreacted crystal. The angle was not scored, and the height and any barrier are unchecked.", "properties": {}}, "known_limit": "The work to part is the strained film's, while the metal's surface energy is the unstrained one. The contact angle, the cap on the work of adhesion and any interface energy therefore mix the two, and may be biased where the strain changes the film's area by over 5%, as it does in this cell. The size of that bias wasn't calculated.", "warnings": ["This face's ending names its highest atoms, or an ionic crystal's highest cation, which needn't make up its whole outer plane.", "The pair was screened for reactions by a potential with no spin, which can miss this metal's."], "caution": "Some of these results are doubtful; see the notes after them.", "work_of_adhesion_J_per_m2": 3.65, "work_to_part_J_per_m2": 3.65, "work_to_part_before_sides_relax_J_per_m2": 3.78, "work_to_part_by_PET_MAD_J_per_m2": 4.25, "given_back_as_sides_relax_J_per_m2": {"film": 0.08, "ceramic": 0.05}, "contact_angle_degrees": 64, "metal_surface_energy_J_per_m2": 2.55, "ceramic_surface_energy_mean_of_both_faces_J_per_m2": 2.48, "first_layer_above_highest_ceramic_atom_angstrom": 2.03, "first_layer_to_nearest_ceramic_atom": {"Co–Ti": {"least_angstrom": 4.21, "mean_angstrom": 4.36, "film_atoms": 13, "film_atoms_near_the_least": 13, "near_means_within_angstrom": 0.35}, "Co–C": {"least_angstrom": 5.33, "mean_angstrom": 5.5, "film_atoms": 13, "film_atoms_near_the_least": 13, "near_means_within_angstrom": 0.35}, "Co–Ga": {"least_angstrom": 2.39, "mean_angstrom": 2.46, "film_atoms": 13, "film_atoms_near_the_least": 13, "near_means_within_angstrom": 0.35}}, "in_the_top_angstrom_of_a_cell_of_the_bare_face": "1 Ga", "area_angstrom2": 73.0, "film_principal_strains": [0.0335, 0.0335], "angle_as_laid_between_film_shortest_in_plane_bond_and_face_shortest_repeat_degrees": 13.9, "k_mesh": [3, 3, 1], "crystals": ["Ti₂GaC is indexed in P63/mmc, with a = 3.061 Å, c = 13.313 Å, as DFT relaxed it. It started from the Materials Project's entry mp-12537, which PET-MAD relaxed first."], "structure_relaxed_by_PET_MAD": {"cell_angstrom": [[9.184, 0.0, 0.0], [-4.592, 7.953, 0.0], [0.0, 0.0, 29.931]], "elements": ["Ti", "Ti", "Ti", "Ti", "Ti", "Ti", "Ti", "Ti", "Ti", "C", "C", "C", "C", "C", "C", "C", "C", "C", "Ti", "Ti", "Ti", "Ti", "Ti", "Ti", "Ti", "Ti", "Ti", "Ga", "Ga", "Ga", "Ga", "Ga", "Ga", "Ga", "Ga", "Ga", "Ti", "Ti", "Ti", "Ti", "Ti", "Ti", "Ti", "Ti", "Ti", "C", "C", "C", "C", "C", "C", "C", "C", "C", "Ti", "Ti", "Ti", "Ti", "Ti", "Ti", "Ti", "Ti", "Ti", "Ga", "Ga", "Ga", "Ga", "Ga", "Ga", "Ga", "Ga", "Ga", "Co", "Co", "Co", "Co", "Co", "Co", "Co", "Co", "Co", "Co", "Co", "Co", "Co", "Co", "Co", "Co", "Co", "Co", "Co", "Co", "Co", "Co", "Co", "Co", "Co", "Co", "Co", "Co", "Co", "Co", "Co", "Co", "Co", "Co", "Co", "Co", "Co", "Co", "Co", "Co", "Co", "Co", "Co", "Co", "Co", "Co", "Co", "Co", "Co", "Co", "Co", "Co"], "positions_angstrom": [[1.53, 0.883, 5.5], [-0.001, 3.534, 5.5], [-1.531, 6.185, 5.5], [4.591, 0.883, 5.5], [3.06, 3.534, 5.5], [1.53, 6.185, 5.5], [7.652, 0.883, 5.5], [6.122, 3.534, 5.5], [4.591, 6.185, 5.5], [4.591, 7.953, 6.615], [7.652, 2.651, 6.615], [6.121, 5.302, 6.615], [-1.532, 7.953, 6.615], [1.529, 2.651, 6.615], [-0.001, 5.302, 6.615], [1.529, 7.953, 6.615], [4.591, 2.651, 6.615], [3.06, 5.302, 6.615], [-0.001, 1.767, 7.781], [-1.532, 4.418, 7.781], [-3.062, 7.07, 7.781], [3.06, 1.767, 7.781], [1.53, 4.418, 7.781], [-0.001, 7.07, 7.781], [6.121, 1.767, 7.781], [4.591, 4.418, 7.781], [3.06, 7.07, 7.781], [1.531, 0.884, 9.956], [0.0, 3.535, 9.956], [-1.531, 6.186, 9.956], [4.592, 0.884, 9.956], [3.061, 3.535, 9.956], [1.531, 6.186, 9.956], [7.653, 0.884, 9.956], [6.122, 3.535, 9.956], [4.592, 6.186, 9.956], [0.009, 1.773, 12.134], [-1.522, 4.413, 12.145], [-3.053, 7.064, 12.134], [3.072, 1.772, 12.152], [1.539, 4.425, 12.145], [-0.002, 7.07, 12.146], [6.121, 1.771, 12.153], [4.597, 4.411, 12.152], [3.06, 7.07, 12.134], [-4.586, 7.952, 13.262], [-1.517, 2.646, 13.292], [-3.052, 5.286, 13.285], [-1.532, 7.947, 13.292], [1.546, 2.661, 13.286], [0.006, 5.301, 13.294], [1.522, 7.955, 13.286], [4.598, 2.65, 13.325], [3.066, 5.31, 13.292], [1.519, 0.894, 14.407], [0.022, 3.528, 14.424], [-1.541, 6.176, 14.425], [4.575, 0.874, 14.445], [3.071, 3.559, 14.444], [1.535, 6.204, 14.426], [7.66, 0.863, 14.407], [6.147, 3.52, 14.444], [4.615, 6.196, 14.406], [-0.152, 1.681, 16.656], [-1.354, 4.277, 16.676], [-3.044, 7.249, 16.654], [2.664, 2.015, 16.694], [1.577, 4.632, 16.675], [-0.2, 6.987, 16.675], [6.123, 1.28, 16.693], [5.025, 4.65, 16.693], [3.223, 6.965, 16.656], [-1.697, 7.11, 18.646], [0.009, 5.294, 18.56], [0.749, 7.79, 18.673], [1.159, 0.983, 18.552], [1.803, 3.404, 18.672], [2.439, 5.862, 18.648], [7.76, 0.49, 18.554], [3.614, 1.602, 18.752], [4.194, 4.016, 18.75], [4.887, 6.454, 18.553], [5.994, 2.305, 18.755], [-2.524, 4.684, 18.675], [-0.713, 2.905, 18.648], [-1.396, 5.695, 20.521], [0.365, 3.873, 20.521], [1.065, 6.309, 20.521], [-3.189, 7.513, 20.5], [2.125, 1.979, 20.542], [2.791, 4.475, 20.556], [3.536, 6.955, 20.5], [3.919, 0.154, 20.556], [4.601, 2.642, 20.59], [5.263, 5.118, 20.542], [6.415, 0.828, 20.543], [7.096, 3.294, 20.557], [-0.313, 1.411, 20.5], [-1.755, 7.129, 22.427], [0.011, 5.294, 22.427], [0.717, 7.741, 22.427], [1.07, 1.011, 22.427], [1.777, 3.458, 22.427], [2.483, 5.906, 22.427], [7.782, 0.4, 22.427], [3.543, 1.623, 22.427], [4.25, 4.07, 22.427], [4.956, 6.517, 22.427], [6.016, 2.235, 22.427], [-2.462, 4.682, 22.427], [-0.696, 2.847, 22.427], [-1.402, 5.702, 24.43], [0.364, 3.866, 24.43], [1.07, 6.313, 24.43], [-3.168, 7.537, 24.43], [2.13, 2.031, 24.43], [2.837, 4.478, 24.43], [3.543, 6.925, 24.43], [3.896, 0.196, 24.43], [4.603, 2.643, 24.43], [5.309, 5.09, 24.43], [6.369, 0.807, 24.43], [7.075, 3.254, 24.43], [-0.342, 1.419, 24.43]]}, "structure_relaxed_by_DFT": {"cell_angstrom": [[9.184, 0.0, 0.0], [-4.592, 7.953, 0.0], [0.0, 0.0, 29.931]], "elements": ["Ti", "Ti", "Ti", "Ti", "Ti", "Ti", "Ti", "Ti", "Ti", "C", "C", "C", "C", "C", "C", "C", "C", "C", "Ti", "Ti", "Ti", "Ti", "Ti", "Ti", "Ti", "Ti", "Ti", "Ga", "Ga", "Ga", "Ga", "Ga", "Ga", "Ga", "Ga", "Ga", "Ti", "Ti", "Ti", "Ti", "Ti", "Ti", "Ti", "Ti", "Ti", "C", "C", "C", "C", "C", "C", "C", "C", "C", "Ti", "Ti", "Ti", "Ti", "Ti", "Ti", "Ti", "Ti", "Ti", "Ga", "Ga", "Ga", "Ga", "Ga", "Ga", "Ga", "Ga", "Ga", "Co", "Co", "Co", "Co", "Co", "Co", "Co", "Co", "Co", "Co", "Co", "Co", "Co", "Co", "Co", "Co", "Co", "Co", "Co", "Co", "Co", "Co", "Co", "Co", "Co", "Co", "Co", "Co", "Co", "Co", "Co", "Co", "Co", "Co", "Co", "Co", "Co", "Co", "Co", "Co", "Co", "Co", "Co", "Co", "Co", "Co", "Co", "Co", "Co", "Co", "Co", "Co"], "positions_angstrom": [[1.53, 0.883, 5.5], [-0.001, 3.534, 5.5], [-1.531, 6.185, 5.5], [4.591, 0.883, 5.5], [3.06, 3.534, 5.5], [1.53, 6.185, 5.5], [7.652, 0.883, 5.5], [6.122, 3.534, 5.5], [4.591, 6.185, 5.5], [4.591, 7.953, 6.615], [7.652, 2.651, 6.615], [6.121, 5.302, 6.615], [-1.532, 7.953, 6.615], [1.529, 2.651, 6.615], [-0.001, 5.302, 6.615], [1.529, 7.953, 6.615], [4.591, 2.651, 6.615], [3.06, 5.302, 6.615], [-0.001, 1.767, 7.781], [-1.532, 4.418, 7.781], [-3.062, 7.07, 7.781], [3.06, 1.767, 7.781], [1.53, 4.418, 7.781], [-0.001, 7.07, 7.781], [6.121, 1.767, 7.781], [4.591, 4.418, 7.781], [3.06, 7.07, 7.781], [1.531, 0.884, 9.956], [0.0, 3.535, 9.956], [-1.531, 6.186, 9.956], [4.592, 0.884, 9.956], [3.061, 3.535, 9.956], [1.531, 6.186, 9.956], [7.653, 0.884, 9.956], [6.122, 3.535, 9.956], [4.592, 6.186, 9.956], [0.005, 1.775, 12.132], [-1.524, 4.412, 12.149], [-3.055, 7.062, 12.132], [3.072, 1.771, 12.152], [1.536, 4.426, 12.149], [-0.006, 7.068, 12.149], [6.116, 1.773, 12.152], [4.592, 4.408, 12.152], [3.055, 7.069, 12.133], [-4.59, 7.953, 13.248], [-1.52, 2.647, 13.287], [-3.056, 5.285, 13.277], [-1.537, 7.948, 13.287], [1.546, 2.663, 13.276], [0.002, 5.302, 13.29], [1.516, 7.959, 13.277], [4.594, 2.651, 13.322], [3.062, 5.312, 13.287], [1.515, 0.891, 14.398], [0.024, 3.525, 14.433], [-1.548, 6.171, 14.433], [4.57, 0.875, 14.448], [3.067, 3.559, 14.448], [1.53, 6.209, 14.433], [7.657, 0.865, 14.399], [6.144, 3.519, 14.448], [4.609, 6.197, 14.399], [-0.161, 1.676, 16.583], [-1.35, 4.278, 16.629], [-3.048, 7.26, 16.583], [2.601, 2.03, 16.632], [1.568, 4.636, 16.629], [-0.202, 6.986, 16.629], [6.129, 1.23, 16.633], [5.063, 4.696, 16.633], [3.226, 6.97, 16.584], [-1.713, 7.088, 18.66], [0.01, 5.301, 18.62], [0.764, 7.808, 18.688], [1.145, 0.978, 18.592], [1.812, 3.395, 18.688], [2.422, 5.895, 18.66], [7.779, 0.493, 18.592], [3.667, 1.56, 18.718], [4.13, 4.005, 18.72], [4.882, 6.48, 18.593], [6.017, 2.381, 18.72], [-2.539, 4.696, 18.689], [-0.676, 2.916, 18.66], [-1.4, 5.682, 20.579], [0.389, 3.886, 20.579], [1.049, 6.332, 20.579], [-3.181, 7.509, 20.544], [2.147, 2.001, 20.584], [2.798, 4.517, 20.611], [3.521, 6.962, 20.544], [3.89, 0.149, 20.61], [4.605, 2.649, 20.643], [5.271, 5.102, 20.586], [6.394, 0.844, 20.585], [7.126, 3.28, 20.612], [-0.304, 1.43, 20.543], [-1.754, 7.135, 22.599], [0.012, 5.3, 22.599], [0.719, 7.747, 22.599], [1.072, 1.017, 22.599], [1.778, 3.464, 22.599], [2.485, 5.912, 22.599], [7.783, 0.406, 22.599], [3.544, 1.629, 22.599], [4.251, 4.076, 22.599], [4.957, 6.523, 22.599], [6.017, 2.241, 22.599], [-2.46, 4.688, 22.599], [-0.694, 2.853, 22.599], [-1.401, 5.708, 24.603], [0.365, 3.872, 24.603], [1.072, 6.319, 24.603], [-3.167, 7.543, 24.603], [2.132, 2.037, 24.603], [2.838, 4.484, 24.603], [3.544, 6.931, 24.603], [3.898, 0.202, 24.603], [4.604, 2.649, 24.603], [5.31, 5.096, 24.603], [6.37, 0.813, 24.603], [7.076, 3.26, 24.603], [-0.341, 1.425, 24.603]]}, "notes_on_the_results": {"warnings": ["Some of the ceramic's atoms have moments in the joined cell, so its bare slab was relaxed with spin too, from those moments. That lowered it by 0.39 J/m², with moments that ended at up to 0.42 μB. The work to part allows for this, though only roughly, since the two cells' moments needn't be arranged alike. The ceramic's surface energy doesn't.", "By PET-MAD's energies of known phases, these two would react, by 0.21 eV an atom. This is their contact before any new phase has grown."]}, "run_times": ["search of a film's placings with PET-MAD (124 atoms): 88 s on 16 vCPUs (AMD EPYC).", "r²SCAN+rVV10 relaxation of a slab (124 atoms): 476 s on 60 vCPUs (Intel Xeon).", "r²SCAN+rVV10 relaxation of a slab, 5 runs (52 to 72 atoms): 32 to 1,547 s each on 16 vCPUs (AMD EPYC, Intel Xeon)."]}